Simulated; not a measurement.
{"formula": "Fe3(PO4)2(OH)2", "space_group": "P2_1/c", "property": "Bader charges", "method": {"name": "r²SCAN+U (U = 2.5 eV on Fe), with Bader's analysis of the density", "program": "our DFT code", "known_error": "In our tests on over 100 crystals, our DFT code's and VASP's mean charges of an element differed by 0.01 e in the median, and by about 0.3 e at most, in perchlorates, where our DFT code's match a calculation with all the electrons."}, "notes": ["Sites are numbered by element in the order of the structure's list, and are given only where an element's atoms differ by 0.05 e or more.", "A Bader charge is not an oxidation state: in a salt it's usually smaller, and in an alloy it also counts how the atoms share the space.", "Our own script averages the atoms' charges, and gives any maximum of the density on a bond between two like atoms of a non-metal or metalloid to those atoms.", "The remaining notes are on the crystal's structure and ground state.", "In our tests on oxides, the gap in r²SCAN with a U missed measured ones by 0.5 eV on average, and was about as often too wide as too narrow.", "r²SCAN+U can choose the wrong magnetic order, or give one to a crystal that really has none."], "structure": {"cell": {"a": 7.226, "b": 7.6, "c": 7.52, "beta": 119.88}, "sites": [["Fe", "2a", 0, 0, 0], ["Fe", "4e", 0.2675, 0.2312, 0.4907], ["H", "4e", 0.3943, 0.0633, 0.2966], ["P", "4e", 0.2467, 0.6091, 0.2417], ["O", "4e", 0.0518, 0.7258, 0.1053], ["O", "4e", 0.1804, 0.0185, 0.8606], ["O", "4e", 0.2641, 0.1348, 0.2377], ["O", "4e", 0.3179, 0.5008, 0.1145], ["O", "4e", 0.4301, 0.7264, 0.3885]], "relaxed_in": "r²SCAN+U (U = 2.5 eV on Fe)", "starting_structure": "a measured one from the Crystallography Open Database"}, "values": {"mean_charges_e": {"Fe": 1.87, "H": 0.63, "P": 3.9, "O": -1.47}, "charges_of_unlike_sites_e": {"Fe1": 1.57, "Fe2": 2.01, "O1": -1.52, "O2": -1.53, "O3": -1.28, "O4": -1.5, "O5": -1.5}, "mean_basin_volumes_Å3": {"Fe": 8.3, "H": 1.8, "P": 2.8, "O": 14.5}}, "ground_state": {"method": "r²SCAN+U", "program": "our DFT code", "energy_above_hull_meV_per_atom": 0, "magnetic_order": "antiferromagnetic"}, "run_times": {"this_property": ["Our DFT code, r²SCAN+U single point with Bader charges (34 atoms, 5×5×5 k-mesh, spin-polarised): 2.0 min on 16 vCPUs (AMD EPYC)."]}}